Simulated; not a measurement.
{"formula": "Ba3Y2F12", "space_group": "P4/mbm", "property": "phonon spectrum", "method": {"name": "harmonic phonons by finite displacements in r²SCAN", "program": "The DFT code for the forces and phonopy 4.13 for the interpolation, with our own scripts for the force constants and sums", "known_error": "In our tests of r²SCAN on insulators without moments, the highest optical frequency at Γ, without any longitudinal shift, was typically 1.3% from the measured one (91 crystals) and the entropy at 298 K 1.2% (62), with nine in ten within about 6 and 4%, but one soft polar mode was 30% too low."}, "notes": ["The force constants are from frozen waves at 6 distinct wavevectors, on a superlattice that is at least 11 Å across.", "The LO–TO splitting is from Born charges and ε∞ found by perturbation theory with r²SCAN.", "The optical frequencies at Γ are without the shift of the longitudinal modes.", "The sums over the modes are given whether or not the crystal survives to each temperature, and leave out anharmonicity and thermal expansion.", "An instability between the calculated wavevectors could be missed, as could a weak one to a uniform strain.", "The Debye temperature is that of a Debye spectrum with the same mean frequency, and can lie far from the usual one, which rests on the sound waves.", "The dispersion's lines are in the reciprocal axes of the conventional cell, and run from Γ up to the wave that doubles the primitive cell. A point with * is interpolated, which is least sure for the lowest branches, and can make a real mode imaginary. At ζ = 0 the longitudinal modes have their shift for that direction. Only the lowest and the highest modes are listed, and … stands for the rest.", "The remaining notes are on the crystal's structure and ground state.", "The gap of a halide in r²SCAN is typically 25 to 35% too narrow, by our tests."], "values": {"has_imaginary_modes": false, "highest_frequency_cm-1": 478, "optical_frequencies_at_gamma_cm-1": [52, 53, 53, 71, 76, 76, 77, 77, 77, 79, 81, 83, 83, 86, 86, 87, 91, 91, 103, 103, 104, 106, 111, 112, 134, 136, 136, 139, 139, 141, 147, 152, 152, 156, 156, 157, 160, 167, 172, 172, 178, 186, 186, 191, 198, 205, 208, 211, 215, 220, 220, 220, 220, 231, 231, 234, 242, 250, 250, 256, 262, 262, 262, 264, 270, 270, 273, 273, 280, 281, 284, 291, 312, 312, 317, 318, 321, 328, 337, 337, 342, 342, 348, 362, 369, 373, 379, 379, 379, 382, 382, 386, 414, 414, 443, 453, 456, 456, 457], "highest_longitudinal_frequency_at_gamma_cm-1": 470, "frequencies_at_zone_boundary_cm-1": {"Z": [33, 33, 49, 49, 55, 59, 66, 66, 68, 70, 70, 71, 71, 80, 80, 80, 82, 82, 82, 95, 117, 120, 124, 124, 124, 126, 130, 134, 134, 135, 149, 151, 151, 153, 159, 159, 161, 165, 166, 166, 170, 180, 180, 188, 190, 190, 190, 195, 195, 206, 210, 222, 222, 224, 229, 242, 242, 243, 246, 246, 248, 249, 249, 256, 259, 259, 260, 260, 263, 283, 294, 294, 298, 298, 299, 301, 303, 303, 313, 328, 339, 352, 355, 355, 356, 359, 359, 361, 367, 367, 379, 379, 392, 396, 402, 408, 408, 436, 444, 447, 447, 478], "X": [34, 34, 37, 37, 62, 62, 68, 68, 76, 76, 78, 78, 79, 79, 84, 84, 86, 86, 92, 92, 103, 103, 105, 105, 107, 107, 120, 120, 130, 130, 142, 142, 147, 147, 152, 152, 161, 161, 162, 162, 171, 171, 174, 174, 190, 190, 197, 197, 207, 207, 211, 211, 220, 220, 229, 229, 234, 234, 243, 243, 252, 252, 256, 256, 259, 259, 268, 268, 275, 275, 282, 282, 288, 288, 309, 309, 316, 316, 326, 326, 332, 332, 339, 339, 345, 345, 366, 366, 370, 370, 383, 383, 389, 389, 399, 399, 452, 452, 454, 454, 458, 458], "A": [35, 35, 54, 54, 58, 58, 62, 62, 76, 76, 77, 77, 81, 81, 82, 82, 83, 83, 98, 98, 101, 101, 105, 105, 120, 120, 126, 126, 129, 129, 155, 155, 162, 162, 162, 162, 164, 164, 169, 169, 174, 174, 177, 177, 187, 187, 195, 195, 204, 204, 219, 219, 222, 222, 241, 241, 242, 242, 244, 244, 245, 245, 253, 253, 256, 256, 263, 263, 274, 274, 293, 293, 293, 293, 304, 304, 310, 310, 322, 322, 339, 339, 352, 352, 358, 358, 364, 364, 373, 373, 374, 374, 387, 387, 423, 423, 432, 432, 440, 440, 447, 447], "R": [42, 42, 50, 50, 63, 63, 64, 64, 71, 71, 73, 73, 79, 79, 81, 81, 84, 84, 87, 87, 104, 104, 118, 118, 118, 118, 130, 130, 141, 141, 151, 151, 155, 155, 159, 159, 160, 160, 166, 166, 177, 177, 181, 181, 191, 191, 195, 195, 210, 210, 216, 216, 219, 219, 233, 233, 240, 240, 244, 244, 251, 251, 255, 255, 256, 256, 263, 263, 276, 276, 287, 287, 297, 297, 302, 302, 309, 309, 322, 322, 339, 339, 354, 354, 359, 359, 362, 362, 368, 368, 384, 384, 386, 386, 402, 402, 440, 440, 447, 447, 448, 448], "M": [44, 44, 50, 50, 55, 55, 56, 56, 73, 73, 74, 74, 81, 81, 90, 90, 91, 91, 96, 96, 103, 103, 104, 104, 107, 107, 120, 120, 136, 136, 136, 136, 143, 143, 147, 147, 159, 159, 168, 168, 175, 175, 182, 182, 184, 184, 200, 200, 210, 210, 213, 213, 218, 218, 223, 223, 223, 223, 250, 250, 252, 252, 253, 253, 256, 256, 268, 268, 278, 278, 282, 282, 288, 288, 312, 312, 320, 320, 328, 328, 332, 332, 340, 340, 344, 344, 371, 371, 373, 373, 373, 373, 382, 382, 398, 398, 454, 454, 455, 455, 457, 457]}, "dispersion_cm-1": {"(ζ, 0, 0)": {"ζ = 0": [0, 0, 0, 52, 53, 55, 71, 76, 76, 77, 77, 79, 80, 81, 83, 83, 86, 87, "…", 443, 453, 456, 456, 457, 458], "ζ = 1/4*": [18, 18, 34, 47, 57, 59, 60, 74, 76, 77, 77, 79, 82, 82, 84, "…", 453, 455, 456, 457, 458], "ζ = 1/2": [34, 34, 37, 37, 62, 62, 68, 68, 76, 76, 78, 78, 79, 79, 84, 84, 86, 86, 92, 92, 103, 103, 105, 105, 107, 107, 120, 120, 130, 130, "…", 389, 389, 399, 399, 452, 452, 454, 454, 458, 458]}, "(ζ, ζ, 0)": {"ζ = 0": [0, 0, 0, 52, 53, 55, 71, 76, 76, 77, 77, 79, 80, 81, 83, 83, 86, 87, "…", 443, 453, 456, 456, 457, 458], "ζ = 1/4*": [25, 26, 45, 46, 57, 61, 63, 63, 72, 74, 76, 79, 82, 82, 84, "…", 453, 455, 456, 457, 458], "ζ = 1/2": [44, 44, 50, 50, 55, 55, 56, 56, 73, 73, 74, 74, 81, 81, 90, 90, 91, 91, 96, 96, 103, 103, 104, 104, 107, 107, 120, 120, 136, 136, "…", 382, 382, 398, 398, 454, 454, 455, 455, 457, 457]}, "(0, 0, ζ)": {"ζ = 0": [0, 0, 0, 52, 53, 53, 71, 76, 76, 77, 77, 77, 79, 82, 83, 83, 86, 86, 87, 91, 91, 103, 103, "…", 443, 453, 456, 456, 457, 470], "ζ = 1/4*": [27, 27, 47, 47, 57, 58, 65, 69, 70, 70, 77, 77, 79, 79, 82, 83, 83, 86, 86, 87, 92, "…", 427, 444, 451, 452, 452, 474], "ζ = 1/2": [33, 33, 49, 49, 55, 59, 66, 66, 68, 70, 70, 71, 71, 80, 80, 80, 82, 82, 82, 95, 117, "…", 408, 408, 436, 444, 447, 447, 478]}}, "density_of_states": {"bin_width_cm-1": 25, "percent_of_modes": [0, 3, 7, 10, 6, 6, 9, 5, 7, 7, 7, 5, 5, 4, 6, 4, 2, 3, 3, 0]}, "mean_frequency_cm-1": 221, "mean_frequency_by_element_cm-1": {"Ba": 96, "Y": 205, "F": 255}, "debye_temperature_of_the_mean_frequency_K": 424, "widest_gap_cm-1": 0, "zero_point_energy_meV_per_atom": 41.1, "vibrational_free_energy_meV_per_atom": {"50 K": 41, "100 K": 37, "200 K": 22, "298 K": -4, "600 K": -123, "1000 K": -340}, "vibrational_entropy_J_per_K_mol_atoms": {"50 K": 3.1, "100 K": 9.3, "200 K": 20.7, "298 K": 29.1, "600 K": 45.5, "1000 K": 58.0}, "isochoric_heat_capacity_J_per_K_mol_atoms": {"50 K": 5.7, "100 K": 12.6, "200 K": 19.8, "298 K": 22.3, "600 K": 24.2, "1000 K": 24.7}, "isochoric_specific_heat_at_298_K_J_per_g_K": 0.463, "mean_on_site_force_constant_N_per_m": {"Ba": 95, "Y": 303, "F": 85}, "rms_displacement_along_one_axis_at_298_K_Å": {"Ba": 0.102, "Y": 0.096, "F": 0.128}, "rms_displacement_along_one_axis_at_0_K_Å": {"Ba": 0.039, "Y": 0.039, "F": 0.067}, "rms_displacement_by_axis_at_298_K_Å": {"Ba": {"c": 0.099, "perpendicular to c": 0.103}, "Y": {"c": 0.08, "perpendicular to c": 0.104}, "F": {"c": 0.112, "perpendicular to c": 0.135}}}, "structure": {"cell": {"a": 9.624, "c": 5.755}, "sites": [["Ba", "2a", 0, 0, 0], ["Ba", "4h", 0.1785, 0.6785, 0.5], ["Y", "4g", 0.3661, 0.8661, 0], ["F", "4f", 0, 0.5, 0.2332], ["F", "4g", 0.198, 0.698, 0], ["F", "16l", 0.0608, 0.2189, 0.2622]], "relaxed_in": "r²SCAN", "starting_structure": "a calculated one from the Materials Project"}, "ground_state": {"method": "r²SCAN", "program": "dft", "energy_above_hull_meV_per_atom": 30, "magnetic_order": "none"}, "notes_on_the_results": {"notes": ["The zone's boundary is listed only where a wave doubles the cell. The softest mode there has 40% of its kinetic energy on Ba, 38% on Y and 22% on F, and moves the atoms mostly perpendicular to c.", "The spectrum has no gap wider than 6 cm⁻¹."]}, "run_times": {"this_property": ["r²SCAN single point (34 atoms, 16 k-points): 19 s on 4 vCPUs (AMD EPYC).", "r²SCAN single point, 69 runs: from 9 s (34 atoms, 16 k-points) to 22 s (68 atoms, 8 k-points) on 16 vCPUs (AMD EPYC), summing to 20 min.", "r²SCAN DFPT permittivity and Born charges with their ground state (34 atoms, 16 k-points, further k-points of its own for the field's response): 25 s on 16 vCPUs (AMD EPYC).", "phonopy, phonon spectrum and thermal properties from given force constants (34 atoms): 5 s on 4 vCPUs (AMD EPYC).", "phonopy, phonon density of states from given force constants (34 atoms): 2 s on 4 vCPUs (AMD EPYC).", "phonopy, phonon dispersion from given force constants (34 atoms): 2 s on 4 vCPUs (AMD EPYC).", "Together these used 5.3 vCPU-hours."]}}